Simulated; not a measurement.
{"formula": "Ho2Sn2O7", "space_group": "Fd-3m", "property": "band gap under pressure", "method": {"name": "r²SCAN, from cells of slightly less and more volume with the shape and atoms relaxed, at 0 K", "program": "our DFT code", "known_error": "In our tests of r²SCAN on nine mostly stiff crystals without moments, the gap's dE/d ln V was on average 1.0 eV from the measured one and its dE/dP 7 meV per GPa, though a soft crystal's error per GPa can be many times that; none of those tests used our PAW files with 4f in the core."}, "notes": ["With 4f held in the core, the band edges are those of the other electrons, and the real crystal may have a 4f level between them.", "The slopes leave out spin–orbit coupling, which can change them.", "The remaining notes are on the crystal's structure and ground state.", "Ho is calculated as trivalent, with its 4f electrons held in the core, so their moment and levels are left out. Its PAW file is pslibrary's, regenerated with an added f projector that was set by agreement with VASP.", "The gap in r²SCAN is usually too narrow, but the 4f levels that are left out, above all Pr's and Tb's, can really lie inside a wide gap, and make the real one narrower still.", "The ground state's values with spin–orbit coupling are our DFT code's without it, plus the changes that VASP finds in r²SCAN, since our DFT code can't add it with our PAW files that hold 4f electrons in the core."], "structure": {"origin_choice": 2, "cell": {"a": 10.355}, "sites": [["Ho", "16c", 0, 0, 0], ["Sn", "16d", 0.5, 0.5, 0.5], ["O", "8a", 0.125, 0.125, 0.125], ["O", "48f", 0.4112, 0.125, 0.125]], "relaxed_in": "r²SCAN", "starting_structure": "a calculated one from the Materials Project"}, "values": {"gap_slope_with_pressure_meV_per_GPa": 36.0, "gap_slope_with_log_volume_eV": -6.89, "least_direct_gap_slope_with_log_volume_eV": -6.89, "hydrostatic_bulk_modulus_GPa": 192}, "ground_state": {"method": "r²SCAN", "program": "our DFT code", "energy_above_hull_meV_per_atom": 0, "band_gap_eV": 3.59, "band_gap_with_spin_orbit_eV": 3.57, "magnetic_order_without_4f_moments": "none"}, "notes_on_the_results": {"notes": ["With 2% less and more volume (steps of 0.02 in ln V), and the shape and atoms relaxed, the pressure changes by +4.00 and −3.66 GPa, which is a bulk modulus of 192 GPa.", "The r²SCAN gap changes by +137 meV when squeezed and by −139 meV when stretched, so dE/d ln V is −6.89 eV and dE/dP is 36.0 meV per GPa.", "The gap stays direct, so the least direct gap has nearly the same slope."]}, "run_times": {"this_property": ["Our DFT code, r²SCAN relaxation in a fixed cell, 3 runs (22 atoms, 5×5×5 k-mesh): from 6 s (1 step) to 11 s (3 steps) on 16 vCPUs (AMD EPYC), summing to 26 s.", "Our DFT code, r²SCAN single point with band energies, 3 runs (22 atoms, bands at 8 k-points): from 13 s (3×3×3 k-mesh) to 15 s (4×4×4 k-mesh) on 4 vCPUs (AMD EPYC), summing to 43 s.", "Together these used 9.8 vCPU-minutes."]}}